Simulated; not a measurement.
{"formula": "Sc3SBr7", "space_group": "P3m1", "property": "band gap", "method": {"name": "HSE06, without phonons or spin–orbit coupling, but for the values that name the coupling", "program": "dft", "known_error": "In our tests on 150 semiconductors to which it gave 1 to 4 eV, HSE06 missed the measured gap by 0.3 eV on average, and was up to about 1 eV too narrow in ionic ones."}, "notes": ["HSE06's band edges were sought on its k-mesh, at points where the ground state's bands lie at or near their edges, and where its own levels pointed to a narrower gap. So a place that symmetry doesn't fix is usually taken from those bands, and is only rough.", "The change that spin–orbit coupling makes to the gap is from HSE06 made self-consistent with it.", "In our tests on 16 gaps under 4 eV, HSE06 with the coupling was 0.2 eV narrower than measured on average, and it can be 1 eV narrower in an ionic crystal.", "Coordinates of k are in the reciprocal axes of the conventional cell."], "structure": {"cell": {"a": 7.602, "c": 6.181}, "sites": [["Sc", "3d", 0.1591, 0.8409, 0], ["S", "1a", 0, 0, 0.2143], ["Br", "1b", "1/3", "2/3", 0.7441], ["Br", "3d", 0.4973, 0.5027, 0.2332], ["Br", "3d", 0.8356, 0.1644, 0.7447]], "relaxed_in": "r²SCAN+rVV10", "starting_structure": "a calculated one, made by putting other elements into a structure from the Materials Project or the Crystallography Open Database and relaxing it with the learned potential PET-OMat"}, "values": {"band_gap_eV": 3.64, "gap_type": "indirect, but nearly direct", "valence_top_at": "near k = (0.09, 0.07, 0)", "conduction_bottom_at": "Γ", "least_direct_gap_eV": 3.65, "least_direct_gap_at": "Γ", "band_gap_with_spin_orbit_eV": 3.5, "gap_type_with_spin_orbit": "direct", "valence_top_with_spin_orbit_at": "Γ", "least_direct_gap_with_spin_orbit_eV": 3.5}, "ground_state": {"method": "r²SCAN+rVV10", "program": "dft", "energy_above_hull_meV_per_atom": 23, "band_gap_eV": 2.8, "magnetic_order": "none"}, "notes_on_the_results": {"notes": ["At their nearest, the two edges' k-points lie 0.13 Å⁻¹ apart."]}, "run_times": {"this_property": ["HSE06 single point with band energies, 2 runs (11 atoms, bands at 3 k-points): 13 s (18 k-points) and 33 s (36 k-points) on 16 vCPUs (Intel Xeon).", "r²SCAN+SOC single point with band energies (11 atoms, 36 k-points, with a search for the band edges over many further k-points): 16 s on 16 vCPUs (Intel Xeon).", "HSE06+SOC single point with band energies (11 atoms, 18 k-points, bands at 2 k-points): 2.6 min on 16 vCPUs (AMD EPYC).", "r²SCAN single point, 2 runs (11 atoms): 11 s (36 k-points) and 19 s (150 k-points) on 4 vCPUs (Intel Xeon).", "r²SCAN single point with band energies, 4 runs (11 atoms, 36 k-points): from 16 s (bands at 15 k-points) to 27 s (bands at 40 k-points) on 4 vCPUs (Intel Xeon), summing to 83 s.", "Together these used 66 vCPU-minutes."]}}